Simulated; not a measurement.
{"formula": "Mg2Zn3Sn", "space_group": "P6_3/mmc", "property": "Mössbauer parameters", "of": {"nucleus": "119Sn"}, "method": {"name": "r²SCAN", "program": "dft", "known_error": "In our tests its isomer shifts missed 27 measured ones by 0.12 mm/s on average, and its splittings were typically a quarter off, and too large for tin(II)."}, "notes": ["The parameters are for atoms at rest. Velocities are for the γ ray of 23.87 keV. The splitting has the sign of eQVzz, for the excited level's tabulated quadrupole moment Q of −132 mb (Stone, IAEA, INDC(NDS)-0833, 2021).", "The isomer shift is against CaSnO₃ or SnO₂, from the density at the nucleus by a straight line that is fitted to the measured shifts of 27 sites. How well it ranks similar crystals hasn't been tested.", "Spin–orbit coupling is left out, which can move the gradients at and beside Sn. In our tests it moved some heavy elements' by next to nothing, and Bi's in Bi₂Se₃ by over half.", "The remaining notes are on the crystal's structure and ground state.", "r²SCAN puts grey tin, the reference for Sn, about 0.1 eV per atom too far below white tin, the metal (against the real difference in Mehl et al., arXiv:2010.07168). So a metal's formation energy can be about 0.1 eV too high for each Sn atom, as our fit to measured intermetallics also finds, with a wide scatter. That changes its energy above the hull only where elemental Sn is a competing phase."], "caution": "The crystal's structure or ground state is in some doubt; see the notes after the results.", "values": {"sites": {"Sn": {"isomer_shift_mm_per_s": 2.13, "quadrupole_splitting_mm_per_s": -1.52, "Vzz_1e21_V_per_m2": 18.3, "asymmetry": 0, "Vzz_axis": "along c"}}}, "structure": {"cell": {"a": 5.006, "c": 10.681}, "sites": [["Mg", "4f", "1/3", "2/3", 0.1017], ["Zn", "6h", 0.8319, 0.6638, 0.25], ["Sn", "2a", 0, 0, 0]], "relaxed_in": "r²SCAN", "starting_structure": "a calculated one from the Alexandria database"}, "ground_state": {"method": "r²SCAN", "program": "dft", "energy_above_hull_meV_per_atom": 82, "magnetic_order": "none"}, "notes_on_the_results": {"notes": ["By Löwdin's projections, Sn's valence shell holds 1.80 s and 4.16 p electrons, of which the p orbital along the axis of Vzz holds 1.23 electrons, and the two across it 1.46 each on average. These counts move charge from anions to cations, so they compare only between sites with like neighbours, and to about 0.03 electron. In our tests such counts followed large changes of a gradient, but not always those of about 10%. In a few test crystals an s electron was worth about +3.6 mm/s of shift, and a p electron −0.4.", "The remaining notes are on the crystal's structure and ground state.", "The crystal's relaxation moved far from the starting structure."]}, "run_times": {"this_property": ["r²SCAN single point with electric field gradients (12 atoms, 1,014 k-points): 6 s on 16 vCPUs (AMD EPYC).", "r²SCAN single point with electric field gradients (12 atoms, 500 k-points): 16 s on 4 vCPUs (Intel Xeon).", "r²SCAN single point (12 atoms, 500 k-points): 21 s on 4 vCPUs (Intel Xeon).", "Together these used 4.1 vCPU-minutes."]}}